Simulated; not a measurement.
{"formula": "Cu2MoS4", "space_group": "I-42m", "property": "electric field gradients and quadrupole couplings", "method": {"name": "r²SCAN+rVV10", "program": "dft", "known_error": "In our tests on 74 crystals, 83 quadrupole couplings of various elements lay typically 10% from the measured ones, and within 25% four times in five, though small ones can be far off."}, "notes": ["The gradients are for atoms at rest. Vzz is the tensor's principal value of largest size. A coupling is the size of eQVzz/h, for the isotope's tabulated quadrupole moment Q (Stone, IAEA, INDC(NDS)-0833, 2021).", "The remaining notes are on the crystal's structure and ground state.", "r²SCAN+rVV10 puts Cu's and Ag's filled d levels too high, so such a compound's gap is typically 0.6 to 1.1 eV too narrow, and can close."], "caution": "Some of these results are doubtful; see the notes after them.", "values": {"sites": {"Cu": {"Vzz_1e21_V_per_m2": -1.56, "asymmetry": 0.95, "Vzz_axis": "at right angles to c", "isotope": "63Cu", "quadrupole_coupling_size_MHz": 8.32, "highest_NQR_line_MHz": 4.75}, "Mo": {"Vzz_1e21_V_per_m2": 3.3, "asymmetry": 0.0, "isotope": "95Mo", "quadrupole_coupling_size_MHz": 1.76, "highest_NQR_line_MHz": 0.527}, "S": {"Vzz_1e21_V_per_m2": 3.42, "asymmetry": 0.9, "isotope": "33S", "quadrupole_coupling_size_MHz": 5.74, "highest_NQR_line_MHz": 3.24}}}, "structure": {"cell": {"a": 5.367, "c": 10.085}, "sites": [["Cu", "4c", 0, 0.5, 0], ["Mo", "2a", 0, 0, 0], ["S", "8i", 0.24, 0.24, 0.1277]], "relaxed_in": "r²SCAN+rVV10", "starting_structure": "a calculated one, made by putting other elements into a structure from the Materials Project or the Crystallography Open Database and relaxing it with the learned potential PET-OMat"}, "ground_state": {"method": "r²SCAN+rVV10", "program": "dft", "energy_above_hull_meV_per_atom": 69, "magnetic_order": "none"}, "notes_on_the_results": {"notes": ["By Löwdin's projections, Cu's d orbitals hold 9.66 electrons, and dxy + dx²−y² − (dxz + dyz)/2 − dz² is +0.03, with z along the axis of Vzz. These counts move charge from anions to cations, so they compare only between sites with like neighbours, and to about 0.03 electron. A positive imbalance makes Vzz more positive, but uneven p orbitals, which aren't counted, often outweigh it.", "Where the asymmetry is near 1, Vzz's sign and axis say little."]}, "run_times": {"this_property": ["r²SCAN+rVV10 single point with electric field gradients (7 atoms, 245 k-points): 15 s on 4 vCPUs (AMD EPYC).", "r²SCAN+rVV10 single point (7 atoms, 245 k-points): 17 s on 4 vCPUs (AMD EPYC).", "Together these used 2.1 vCPU-minutes."]}}